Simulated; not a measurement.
{"formula": "BaBiCuSe3", "space_group": "P2_1/m", "property": "large polarons", "method": {"name": "r²SCAN+rVV10, by Fröhlich's model and Feynman's solution of it, from the band masses, the Born charges and the vibrations at Γ, with the response to a field in r²SCAN", "program": "dft", "known_error": "In our tests on six simple semiconductors and halides, the electrons' coupling lay within 20% of the value that follows from measurements in five (listed by Devreese, arXiv:cond-mat/0004497) and was half of it in CuCl (whose measured phonon we took from memory), and holes, edges of d or f bands and compounds of Pb, Bi or Po weren't tested."}, "notes": ["Spin–orbit coupling is left out. Where an edge is made of the levels of Bi or Se, other than s levels, it can change that carrier's mass severalfold, and the other values change with the mass.", "Masses are in electron masses, at the polar phonons' energy from each band edge, and α is the Fröhlich coupling. The model leaves out short-range forces, which can trap a carrier whatever its α.", "Here k is in the reciprocal vectors of the cell that is given.", "The remaining notes are on the crystal's structure and ground state.", "The ground state's two gaps alone don't show whether spin–orbit coupling has inverted the bands.", "r²SCAN+rVV10 puts Cu's and Ag's filled d levels too high, so such a compound's gap is typically 0.6 to 1.1 eV too narrow, and can close.", "With spin–orbit coupling a gap in r²SCAN+rVV10 is usually too narrow, unless the bands are inverted, so it needn't be nearer the real one than the gap without."], "caution": "Some of these results are doubtful; see the notes after them.", "values": {"electron_frohlich_coupling": 1.38, "electron_polaron_binding_meV": 28, "electron_polaron_mass_m_e": 0.46, "hole_frohlich_coupling": 3.27, "hole_polaron_binding_meV": 69, "hole_polaron_mass_m_e": null, "mean_longitudinal_polar_phonon_meV": 20}, "structure": {"cell": {"a": 8.942, "b": 4.189, "c": 9.164, "beta": 104.28}, "sites": [["Ba", "2e", 0.1844, 0.25, 0.2452], ["Bi", "2e", 0.6685, 0.25, 0.1574], ["Cu", "2e", 0.0721, 0.25, 0.5795], ["Se", "2e", 0.1084, 0.25, 0.8645], ["Se", "2e", 0.5568, 0.25, 0.8248], ["Se", "2e", 0.7912, 0.25, 0.4789]], "relaxed_in": "r²SCAN+rVV10", "starting_structure": "a calculated one from the Alexandria database"}, "ground_state": {"method": "r²SCAN+rVV10", "program": "dft", "energy_above_hull_meV_per_atom": 14, "magnetic_order": "none"}, "notes_on_the_results": {"notes": ["ε∞ is 8.73 and ε₀ is 27.2, and 1/ε∞ − 1/ε₀, as a mean over directions, is 0.0764. The longitudinal polar modes that screen most lie between 16 and 24 meV.", "Electrons, at the zone-boundary point k = (0.5, 0, 0): the conductivity mass is 0.31, and α uses ⟨√m⟩² = 0.49. Summed over the polar modes, α is 1.38, and with a mean phonon of 20 meV the length √(ħ/2mω) is 19.8 Å. The polaron is bound by 28.2 meV, and its mass is 0.46. With the band's anisotropy, the coupling adds to the polaron's mass, to first order, as α = 2.10 would in a round band. By direction and band, the masses run from about 0.13 to 9.7 or more, so one mass stands for them only roughly.", "Holes, at the zone-boundary point k = (0, 0, 0.5): the conductivity mass is 1.3, and α uses ⟨√m⟩² = 2.8. Summed over the polar modes, α is 3.27, and with a mean phonon of 20 meV the length √(ħ/2mω) is 8.2 Å. The polaron is bound by 69.0 meV, and its mass is 5.1. With the band's anisotropy, the coupling adds to the polaron's mass, to first order, as α = 5.82 would in a round band. By direction and band, the masses run from about 0.49 to 39 or more, so one mass stands for them only roughly. The polaron's mass counts as no value, since at so strong a coupling it rises steeply with any error in α, and the carrier may trap itself. The conductivity mass and the polaron's mass are unsure, since they depend on how the band is interpolated and averaged between the calculated directions.", "Each band within 0.12 eV of an edge is calculated out to 0.4 Å⁻¹ from it, and interpolated smoothly between the calculated directions. The conductivity mass is from the carriers' mean squared speed in those bands, by Boltzmann's weights. Their kT is set to two fifths of the phonons' energy, so that a parabolic band's current would be carried at that energy.", "For the coupling and the range of masses, a band is taken as a parabola in each direction, which understates α and the polaron's mass where it flattens further out. Where it doesn't reach the phonons' energy, the parabola is fitted where it comes nearest to that, and is rough. In the coupling, a split-off band counts by its Boltzmann factor at 300 K, or is left out if it's over 0.04 eV away and flat in some direction. A polaron's mass is the conductivity mass times the factor that Feynman's whole solution gives for the ellipsoid that best fits its band.", "With so narrow a calculated gap, ε∞ and a light band's mass can be far off, and the polarons' values with them.", "Spin–orbit coupling more than halves the gap in r²SCAN+rVV10, so these values, which leave it out, may be far off.", "The remaining notes are on the crystal's structure and ground state.", "The crystal lies 14 meV per atom above another structure of this formula, one built by analogy with a form of BaLaCuSe₃, in space group Pnma."]}, "run_times": {"this_property": ["r²SCAN+rVV10 finite-difference Γ-point phonons with their ground state (12 atoms, 72 k-points): 5.2 min on 16 vCPUs (Intel Xeon).", "r²SCAN DFPT permittivity and Born charges with their ground state (12 atoms, 72 k-points, 275-point k-mesh for the density and further k-points of its own for the field's response): 5.5 min on 16 vCPUs (Intel Xeon).", "r²SCAN+rVV10 single point with band energies, 2 runs (12 atoms, 72 k-points, bands at 105 k-points): 32 to 37 s each on 16 vCPUs (Intel Xeon).", "r²SCAN+rVV10 single point with band energies (12 atoms, 72 k-points, bands at 169 k-points): 1.8 min on 4 vCPUs (Intel Xeon).", "Together these used 3.3 vCPU-hours."]}}